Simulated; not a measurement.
{"formula": "MgRhPt2B", "space_group": "P4/mmm", "property": "Bader charges", "method": {"name": "r²SCAN, with Bader's analysis of the density", "program": "our DFT code", "known_error": "In our tests on over 100 crystals, our DFT code's and VASP's mean charges of an element differed by 0.01 e in the median, and by about 0.3 e at most, in perchlorates, where our DFT code's match a calculation with all the electrons."}, "notes": ["A Bader charge is not an oxidation state: in a salt it's usually smaller, and in an alloy it also counts how the atoms share the space.", "Our own script averages the atoms' charges, and gives any maximum of the density on a bond between two like atoms of a non-metal or metalloid to those atoms.", "Electrons between the atoms, as in an electride, count as an atom's unless the density has a maximum there.", "The values leave out spin–orbit coupling."], "values": {"mean_charges_e": {"Mg": 1.65, "Rh": -0.38, "Pt": -0.74, "B": 0.21}, "mean_basin_volumes_Å3": {"Mg": 5.7, "Rh": 17.9, "Pt": 20.8, "B": 5.4}}, "structure": {"cell": {"a": 4.152, "c": 4.094}, "sites": [["Mg", "1a", 0, 0, 0], ["Rh", "1c", 0.5, 0.5, 0], ["Pt", "2e", 0, 0.5, 0.5], ["B", "1d", 0.5, 0.5, 0.5]], "relaxed_in": "r²SCAN", "starting_structure": "a calculated one from the Alexandria database"}, "ground_state": {"method": "r²SCAN", "program": "our DFT code", "energy_above_hull_meV_per_atom": 74, "magnetic_order": "none"}, "run_times": {"this_property": ["Our DFT code, r²SCAN single point with Bader charges (5 atoms, 1,152 k-points): 19 s on 4 vCPUs (AMD EPYC)."]}}